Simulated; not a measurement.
{"formula": "Mn2VAl", "space_group": "Fm-3m", "property": "relaxed structure and ground state", "method": {"name": "PBEsol", "program": "dft", "in_general": "The crystal is relaxed with density functional theory in a plane-wave PAW code, using PBEsol, a GGA functional, with spin. DFT starts from a learned potential's guess (PET-MAD or PET-OMat) where that lies near the starting structure, and from the starting structure too where the guess goes far. A few collinear magnetic orders are tried wherever a moment survives, and the relaxation keeps the starting symmetry unless such an order lowers it. All this is at 0 K, for perfectly ordered crystals, without zero-point energy, spin–orbit coupling, a Hubbard U or long-range dispersion forces."}, "values": {"volume_Å3_per_atom": 11.83, "density_g_per_cm3": 6.59, "formation_energy_eV_per_atom": -0.277, "band_gap_eV": 0.0, "magnetic_order": "ferrimagnetic", "net_spin_moment_μB_per_formula_unit": 1.98, "largest_atomic_spin_moment_μB": 1.29}, "structure": {"cell": {"a": 5.741}, "sites": [["Mn", "8c", 0.25, 0.25, 0.25], ["V", "4a", 0, 0, 0], ["Al", "4b", 0.5, 0.5, 0.5]], "relaxed_in": "PBEsol", "starting_structure": "a calculated one from the Materials Project", "before_relaxation": {"space_group": "Fm-3m", "cell": {"a": 6.061}, "sites": [["Mn", "8c", 0.25, 0.25, 0.25], ["V", "4a", 0, 0, 0], ["Al", "4b", 0.5, 0.5, 0.5]]}}, "notes_on_the_results": {"notes": ["Relaxed Mn₂VAl: space group Fm-3m, 4 atoms in the primitive cell, 11.83 Å³ per atom, 6.59 g/cm³", "Neighbours: Mn has 4 V at 2.49 Å, 4 Al at 2.49 Å and 6 Mn at 2.87 Å. V has 8 Mn at 2.49 Å and 6 Al at 2.87 Å. Al has 8 Mn at 2.49 Å and 6 V at 2.87 Å.", "Formation energy: −0.277 eV per atom, from α-Mn (space group I-43m, taken as ferrimagnetic, unlike the real metal), bcc V (space group Im-3m) and fcc Al (space group Fm-3m).", "Magnetism: ferrimagnetic, with a net moment of 1.98 μB per formula unit (μ₀M = 0.487 T). Spins are opposed in all of the Mn–V pairs at 2.49 Å and in none of the Mn–Mn pairs at 2.87 Å. The moments within atomic spheres, whose radii are about 0.4 of each atom's shortest bond and so grow with it, are Mn 1.29, V −0.61 μB.", "This is the lowest state found from 14 collinear starts. On the structure relaxed from parallel spins, rougher runs with fewer k-points give the states these energies in meV per Mn or V atom, by the share of pairs that are opposed: this order (all of Mn–V at 2.49 Å and none of Mn–Mn at 2.87 Å), 0; 3/4 of Mn–V at 2.49 Å and half of Mn–Mn at 2.87 Å (0.9 μB on Mn and 0.2 μB on V), +39; 2/3 of Mn–Mn at 2.87 Å (0.8 μB on Mn and no moment on V), +47. Some spins of a parallel start turned over by themselves, so there is no relaxed parallel state to compare with. The list leaves out the state without moments, which lies at +60.", "Band gap (PBEsol): none, so it is a metal. The density of states at the Fermi level, averaged over about 0.1 eV, is 0.72 per eV per atom. Its spin polarisation is 92%, in favour of the minority spin. It isn't a half-metal: the majority spin has a gap of 0.32 eV, but the Fermi level lies 0.14 eV below it."]}, "run_times": {"this_calculation": ["PBEsol single point, 8 runs (spin-polarised): from 3 s to 14 s (both of those: 4 atoms, 9×9×9 k-mesh, light settings) on 4 vCPUs, summing to 56 s.", "PBEsol single point (8 atoms, 432 k-points, spin-polarised, light settings): 19 s on 16 vCPUs (AMD EPYC).", "PBEsol relaxation, 3 runs (spin-polarised): from 5 s (4 atoms, 9×9×9 k-mesh, 5 steps) to 14 s (4 atoms, 16×16×16 k-mesh, 4 steps) on 4 vCPUs, summing to 31 s.", "PBEsol single point, 12 runs: from 3 s (4 atoms, 9×9×9 k-mesh, light settings) to 13 s (8 atoms, 864 k-points, spin-polarised) on 4 vCPUs, summing to 79 s.", "PBEsol single point with band energies, 2 runs (4 atoms, 16×16×16 k-mesh, spin-polarised): 8 s (bands at 145 k-points) and 9 s (bands at 5 k-points) on 4 vCPUs (Intel Xeon).", "Together these used 17 vCPU-minutes."]}}